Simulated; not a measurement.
{"material": "amorphous Co₆₅Fe₂₂Nb₁₃", "nominal_atomic_percent": {"Co": 65.0, "Fe": 22.0, "Nb": 13.0}, "how_its_cells_were_made": "The learned potential PET-OMat-S 1.0 cooled 4 melts of about 100 atoms (starting temperature 1800 to 1900 K) at 15 to 43 K/ps, with its pressure corrected to DFT's, to 45% of their starting temperature, and then to 300 K in a few ps. VASP, in r²SCAN at one k-point, with collinear spin from a ferromagnetic start, then relaxed each glass's atoms and volume at 0 K. So fast a quench leaves more disorder than a real glass has, and the composition may really crystallise or unmix.", "cell": "Number 2 of 3. One cell's values scatter about the glass's.", "atoms_in_the_cell": {"Co": 65, "Fe": 22, "Nb": 13}, "structure": {"method": "A learned potential's quench, relaxed in r²SCAN by VASP.", "cubic_cell_side_angstrom": 10.648, "positions_angstrom": {"Co": [[9.22, 8.41, 8.94], [10.26, 2.05, 9.06], [8.59, 7.3, 0.25], [3.57, 3.69, 6.78], [0.14, 8.6, 0.01], [7.73, 2.16, 8.8], [9.25, 3.81, 7.88], [0.16, 6.04, 0.11], [9.96, 3.74, 3.28], [0.82, 5.39, 2.46], [5.56, 7.08, 6.54], [9.47, 7.33, 6.58], [4.73, 9.65, 6.78], [8.88, 3.93, 10.22], [8.11, 3.31, 1.89], [6.75, 0.59, 10.53], [9.49, 3.91, 5.59], [0.63, 10.17, 8.75], [6.04, 2.72, 2.97], [8.79, 1.66, 0.29], [7.14, 9.11, 9.86], [2.14, 5.34, 7.43], [4.59, 7.4, 2.34], [1.84, 3.13, 2.88], [7.28, 5.36, 0.41], [9.9, 8.36, 4.18], [4.59, 5.54, 8.08], [10.58, 5.43, 6.89], [2.5, 6.03, 9.57], [3.44, 1.3, 7.43], [6.27, 9.48, 1.92], [1.97, 7.32, 1.18], [3.27, 5.56, 2.83], [1.75, 7.34, 3.52], [5.83, 5.0, 2.19], [1.24, 7.25, 5.89], [1.38, 9.41, 4.63], [3.84, 1.61, 3.35], [7.68, 7.32, 5.02], [0.76, 9.62, 2.25], [5.45, 6.28, 4.23], [2.19, 9.37, 6.82], [4.86, 9.79, 10.61], [5.09, 0.94, 1.52], [3.47, 8.15, 5.05], [4.18, 1.38, 9.97], [5.2, 8.3, 8.71], [5.3, 2.92, 8.32], [6.0, 7.57, 0.51], [9.18, 5.37, 1.77], [6.96, 4.47, 8.73], [3.37, 7.49, 7.55], [2.17, 9.74, 0.1], [1.21, 3.05, 7.17], [4.36, 3.96, 4.21], [5.9, 0.46, 3.78], [0.17, 0.44, 0.25], [2.23, 4.8, 0.77], [3.59, 7.88, 10.35], [3.31, 9.92, 8.75], [8.01, 9.78, 3.92], [5.72, 4.57, 6.23], [0.26, 2.29, 4.8], [10.0, 0.18, 4.41], [9.79, 6.03, 4.37]], "Fe": [[7.53, 0.34, 6.04], [2.32, 1.15, 1.18], [9.23, 5.99, 8.9], [3.6, 5.91, 5.63], [8.76, 0.07, 8.89], [10.09, 1.41, 2.41], [7.49, 1.01, 2.17], [1.24, 0.79, 6.55], [7.42, 2.97, 6.61], [9.55, 1.62, 6.77], [6.92, 6.78, 9.0], [1.86, 1.51, 9.27], [3.43, 10.63, 5.07], [6.37, 2.97, 0.12], [7.74, 5.67, 6.77], [1.6, 0.8, 3.55], [8.29, 2.0, 4.31], [10.28, 7.43, 2.09], [5.98, 0.5, 8.21], [0.67, 4.41, 9.12], [3.18, 3.58, 9.26], [2.62, 2.37, 5.18]], "Nb": [[7.4, 4.62, 4.22], [5.74, 8.83, 4.51], [1.42, 4.73, 4.87], [7.53, 7.23, 2.61], [4.8, 5.5, 10.53], [0.38, 3.16, 0.76], [3.98, 3.26, 1.43], [8.83, 9.68, 1.2], [10.07, 9.53, 6.58], [3.46, 9.6, 2.49], [7.33, 8.73, 7.2], [0.96, 7.58, 8.44], [5.32, 1.92, 5.68]]}}, "density": {"method": "The volume that VASP's r²SCAN gave after the learned potential's quench.", "known_error": "Against 31 measured amorphous metals it was 3% high on average, and its root-mean-square error in a change was 9%.", "g_per_cm3": 8.62}}